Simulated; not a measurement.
{"material": "amorphous Hf₂Y₂O₇ on Si", "family": "amorphous insulators on silicon, germanium and other cubic channels", "design": {"channel": "Si", "host": "Y", "guest": "Hf", "share": 0.5, "nitrogen": 0}, "what": "one periodic stack of amorphous Hf₂Y₂O₇ and Si(001), with two interfaces", "formula": "Hf20Y20O86Si88", "method": "A stack is periodic, with two abrupt interfaces on Si(001), and has no native oxide, interlayer, hydrogen or fixed charge. The insulator has just enough extra anions to take the electrons of the faces' cut bonds. The insulator was melted and quenched between the faces by the learned potential PET-MAD, with every mass set to 25 u, under restraints that keep the channel whole, its back bonds free of anions, the anions apart and the film unpolarised. Then r²SCAN relaxed it for up to about eight steps at one k-point, with the channel's inner planes held, and lined up the two sides by the potentials at their atoms. The insulator's edges are medians over 6 cells of the glass alone, which PET-MAD quenched and r²SCAN relaxed. They are from PBE0 with 1/ε∞ of exact exchange, in one snapshot of PET-MAD's zero-point and 300 K vibrations. The channel's edges are HSE06's at r²SCAN's lattice, with the valence edge raised as spin–orbit coupling raises r²SCAN's. The code is our DFT code, but for the channel's lattice and spin–orbit shift and the glass's ε∞, which are VASP's.", "check_against_measurements": {"summary": "This method failed its check, against internal photoemission from one group on 12 channels and photoemission from seven groups on silicon. Between channels, a change in the insulator's conduction edge over the channel's valence edge was 0.68 eV off (root mean square), where 0.5 was allowed and predicting no change gives 0.70. A change of insulator was 0.69 eV off for electrons, against 0.64, and 0.87 for holes, against 0.92. Without silica, both were about twice as far off as predicting no change. Against internal photoemission, the conduction edges of insulators other than silica lay 0.5 eV too low on silicon, on average, and 0.5 eV too high on germanium. Barriers for holes were 0.7 eV too high on average, and Al₂O₃'s and HfO₂'s on silicon 0.9 to 2.3 eV too high. Nine of the alloy channels weren't compared, SiGe among them. The channel's gap, which the barrier for electrons subtracts, is unchecked, as are the density, the permittivity and the bonds.", "properties": {}}, "caveats": ["The potential feels no long-range field, and it sets where the ions near the interface end up, and so the interface's dipole. Melting eight pairs again in r²SCAN moved their mean barriers by up to 0.7 eV, and the standard errors leave that out.", "A stack has a gap if r²SCAN gives it over 0.3 eV at its one k-point. The others are averaged in, and the mean is unsound if they are the majority.", "By our own rule, a cell is partly crystallised if its cations' strongest Bragg peak is over half a perfect crystal's. Glassy ones have 0.15 to 0.4 of it, and some lie between.", "The hybrid's gaps of these glasses can miss those of real films by about 2 eV either way. Silica's is 9.9 eV against a measured 8.9 (Afanas'ev and Stesmans, 2000)."], "against_photoemission": "This very pair wasn't compared. In the check's Al₂Hf₂O₇ on Si, the insulator's conduction edge over the channel's valence edge is 0.76 eV below one group's measured value, and the barrier for holes is 1.77 eV above one group's measured value. In the check's HfO₂ on Si, the insulator's conduction edge over the channel's valence edge is 0.65 eV below the median of 3 series of measurements (whose values span 0.1 eV), and the barrier for holes is 1.12 eV above the median of 6 series of measurements (whose values span 0.6 eV). In the check's Hf₀.₇Si₀.₃O₂ on Si, the insulator's conduction edge over the channel's valence edge is 0.37 eV below the median of 2 series of measurements (whose values span 0.5 eV), and the barrier for holes is 1.20 eV above the median of 2 series of measurements (whose values span 0.6 eV). In the check's Hf₀.₉Si₀.₁O₂ on Si, the insulator's conduction edge over the channel's valence edge is 0.25 eV below one group's measured value, and the barrier for holes is 0.63 eV above one group's measured value. In the check's Y₂O₃ on Si, the insulator's conduction edge over the channel's valence edge is 0.13 eV below the median of 2 series of measurements (whose values span 0.4 eV), and the barrier for holes is 0.14 eV below the median of 2 series of measurements (whose values span 0.8 eV). This design may miss by another amount.", "this_stack": {"electron_barrier_ev": 1.73, "hole_barrier_ev": 3.337, "r2scan_gap_at_one_k_point_ev": 0.989}, "mean_of_all_stacks": {"electron_barrier_ev": 1.878, "hole_barrier_ev": 3.19, "percent_with_a_gap": 100.0}, "partly_crystallised": false, "strongest_bragg_peak_of_the_cations": 0.266, "mean_atom_of_the_channel_faces": {"bonds_to_insulator_anions": 2.0, "bonds_to_insulator_cations": 0.0, "bonds_along_the_face": 0.0, "share_with_under_four_bonds": 0.0}, "largest_force_left_ev_angstrom": 0.066, "quench_ps": 13.8, "structure_from_learned_potential": {"lattice_angstrom": [[10.88, 0.0, 0.0], [0.0, 10.88, 0.0], [0.0, 0.0, 30.524]], "sites_fractional": [["Si", 0.028, 0.0151, 0.4466], ["Si", 0.2299, 0.2246, 0.4464], ["Si", 0.9824, 0.474, 0.4401], ["Si", 0.2833, 0.757, 0.4526], ["Si", 0.4759, 0.9797, 0.4498], ["Si", 0.7759, 0.2764, 0.4463], ["Si", 0.5232, 0.5107, 0.4489], ["Si", 0.7313, 0.7173, 0.4502], ["Si", 0.1263, 0.365, 0.3993], ["Si", 0.3718, 0.1163, 0.4015], ["Si", 0.1335, 0.8657, 0.4054], ["Si", 0.3795, 0.6181, 0.4036], ["Si", 0.629, 0.3742, 0.4014], ["Si", 0.8776, 0.1219, 0.4041], ["Si", 0.6273, 0.8731, 0.4071], ["Si", 0.8692, 0.6195, 0.4005], ["Si", 0.9971, 0.245, 0.356], ["Si", 0.2471, 0.9945, 0.3567], ["Si", 0.0003, 0.7491, 0.3588], ["Si", 0.2503, 0.499, 0.3577], ["Si", 0.4983, 0.2474, 0.3582], ["Si", 0.7486, 0.9982, 0.3595], ["Si", 0.5024, 0.7499, 0.3588], ["Si", 0.7473, 0.4988, 0.355], ["Si", 0.125, 0.125, 0.3119], ["Si", 0.375, 0.375, 0.3119], ["Si", 0.125, 0.625, 0.3119], ["Si", 0.375, 0.875, 0.3119], ["Si", 0.625, 0.125, 0.3119], ["Si", 0.875, 0.375, 0.3119], ["Si", 0.625, 0.625, 0.3119], ["Si", 0.875, 0.875, 0.3119], ["Si", 0.0, 0.0, 0.2673], ["Si", 0.25, 0.25, 0.2673], ["Si", 0.0, 0.5, 0.2673], ["Si", 0.25, 0.75, 0.2673], ["Si", 0.5, 0.0, 0.2673], ["Si", 0.75, 0.25, 0.2673], ["Si", 0.5, 0.5, 0.2673], ["Si", 0.75, 0.75, 0.2673], ["Si", 0.125, 0.375, 0.2228], ["Si", 0.375, 0.125, 0.2228], ["Si", 0.125, 0.875, 0.2228], ["Si", 0.375, 0.625, 0.2228], ["Si", 0.625, 0.375, 0.2228], ["Si", 0.875, 0.125, 0.2228], ["Si", 0.625, 0.875, 0.2228], ["Si", 0.875, 0.625, 0.2228], ["Si", 0.0, 0.25, 0.1782], ["Si", 0.25, 0.0, 0.1782], ["Si", 0.0, 0.75, 0.1782], ["Si", 0.25, 0.5, 0.1782], ["Si", 0.5, 0.25, 0.1782], ["Si", 0.75, 0.0, 0.1782], ["Si", 0.5, 0.75, 0.1782], ["Si", 0.75, 0.5, 0.1782], ["Si", 0.125, 0.125, 0.1337], ["Si", 0.375, 0.375, 0.1337], ["Si", 0.125, 0.625, 0.1337], ["Si", 0.375, 0.875, 0.1337], ["Si", 0.625, 0.125, 0.1337], ["Si", 0.875, 0.375, 0.1337], ["Si", 0.625, 0.625, 0.1337], ["Si", 0.875, 0.875, 0.1337], ["Si", 0.9985, 0.0014, 0.0904], ["Si", 0.2458, 0.2553, 0.0901], ["Si", 0.996, 0.5061, 0.0868], ["Si", 0.2473, 0.7518, 0.0895], ["Si", 0.5001, 0.0022, 0.0881], ["Si", 0.7452, 0.2564, 0.0893], ["Si", 0.5006, 0.5001, 0.0914], ["Si", 0.7487, 0.7552, 0.0863], ["Si", 0.1223, 0.3791, 0.0441], ["Si", 0.3752, 0.1343, 0.0468], ["Si", 0.1253, 0.8797, 0.0454], ["Si", 0.3701, 0.618, 0.0489], ["Si", 0.6269, 0.3878, 0.0441], ["Si", 0.8743, 0.1328, 0.048], ["Si", 0.6222, 0.8841, 0.04], ["Si", 0.8792, 0.636, 0.0391], ["Si", 0.0124, 0.2361, 0.0018], ["Si", 0.2266, 0.0325, 0.0054], ["Si", 0.9884, 0.7875, 0.9955], ["Si", 0.2685, 0.4819, 0.001], ["Si", 0.4782, 0.2802, 0.0036], ["Si", 0.7759, 0.0023, 0.9991], ["Si", 0.5022, 0.7274, 0.0052], ["Si", 0.7281, 0.5341, 0.9971], ["Hf", 0.5985, 0.7563, 0.919], ["Hf", 0.4797, 0.5253, 0.8449], ["O", 0.8988, 0.9081, 0.6701], ["O", 0.6475, 0.6657, 0.7669], ["O", 0.5004, 0.8888, 0.8212], ["O", 0.8363, 0.8843, 0.5786], ["O", 0.5779, 0.9288, 0.9124], ["O", 0.6763, 0.0771, 0.6683], ["O", 0.5118, 0.4567, 0.9026], ["O", 0.0988, 0.5529, 0.7639], ["Y", 0.9742, 0.4559, 0.6371], ["Y", 0.7455, 0.2753, 0.9314], ["O", 0.6676, 0.321, 0.7382], ["Y", 0.1824, 0.6721, 0.9068], ["O", 0.6334, 0.1016, 0.7983], ["O", 0.8736, 0.6534, 0.6262], ["Y", 0.8359, 0.5665, 0.8816], ["O", 0.3787, 0.3686, 0.8424], ["O", 0.3045, 0.7001, 0.5943], ["O", 0.1338, 0.7898, 0.7032], ["O", 0.7962, 0.7325, 0.4974], ["Hf", 0.9787, 0.72, 0.7747], ["O", 0.6285, 0.7446, 0.6676], ["O", 0.8405, 0.3502, 0.8741], ["O", 0.7937, 0.4515, 0.6798], ["O", 0.4724, 0.9538, 0.6175], ["O", 0.4682, 0.5161, 0.6085], ["Y", 0.4396, 0.618, 0.5466], ["O", 0.0442, 0.0444, 0.8952], ["O", 0.0344, 0.0957, 0.5723], ["O", 0.984, 0.9484, 0.4913], ["Hf", 0.4829, 0.354, 0.7138], ["O", 0.1659, 0.7758, 0.7844], ["O", 0.63, 0.2306, 0.5731], ["O", 0.0278, 0.4395, 0.5641], ["O", 0.881, 0.8955, 0.9874], ["O", 0.3821, 0.6753, 0.7681], ["Hf", 0.0384, 0.377, 0.7638], ["O", 0.2385, 0.8698, 0.8733], ["O", 0.0316, 0.5429, 0.8875], ["O", 0.1592, 0.2206, 0.751], ["Y", 0.3148, 0.8521, 0.6414], ["O", 0.5129, 0.0596, 0.4913], ["O", 0.3061, 0.4458, 0.7057], ["O", 0.0086, 0.7212, 0.5533], ["O", 0.8637, 0.4085, 0.7784], ["Y", 0.9796, 0.0826, 0.6415], ["O", 0.2849, 0.2789, 0.4916], ["O", 0.6113, 0.2184, 0.877], ["Hf", 0.8108, 0.6782, 0.5598], ["O", 0.0446, 0.3638, 0.6979], ["O", 0.2407, 0.2389, 0.9054], ["O", 0.7104, 0.2478, 0.4926], ["Y", 0.6589, 0.8871, 0.6207], ["O", 0.039, 0.7769, 0.9453], ["O", 0.3701, 0.2124, 0.5723], ["O", 0.2607, 0.6887, 0.5003], ["O", 0.7485, 0.9344, 0.8508], ["Y", 0.2812, 0.2188, 0.8082], ["Hf", 0.3226, 0.8121, 0.8183], ["Hf", 0.2936, 0.5343, 0.6295], ["O", 0.6127, 0.6275, 0.463], ["O", 0.0565, 0.5418, 0.4787], ["Hf", 0.0057, 0.7618, 0.6518], ["O", 0.6225, 0.642, 0.986], ["O", 0.9526, 0.2818, 0.9559], ["O", 0.7652, 0.4985, 0.5723], ["Hf", 0.9994, 0.9184, 0.5543], ["O", 0.7657, 0.4765, 0.95], ["O", 0.6347, 0.7125, 0.578], ["Y", 0.6479, 0.5512, 0.636], ["O", 0.3388, 0.6535, 0.8559], ["O", 0.2919, 0.0048, 0.7878], ["O", 0.7814, 0.7402, 0.9192], ["O", 0.3863, 0.2105, 0.6824], ["O", 0.8852, 0.3747, 0.4635], ["O", 0.1243, 0.1242, 0.4625], ["Y", 0.0511, 0.3385, 0.8909], ["Hf", 0.2375, 0.6391, 0.7287], ["O", 0.3591, 0.67, 0.6782], ["Y", 0.4993, 0.162, 0.6222], ["Hf", 0.2082, 0.2651, 0.6872], ["Y", 0.1946, 0.2862, 0.5589], ["O", 0.1015, 0.3202, 0.8234], ["O", 0.1499, 0.0855, 0.6773], ["Hf", 0.429, 0.2854, 0.8999], ["O", 0.219, 0.5467, 0.9577], ["O", 0.4356, 0.2405, 0.7641], ["Hf", 0.5771, 0.0378, 0.8587], ["O", 0.7715, 0.0671, 0.9503], ["O", 0.0984, 0.8806, 0.6146], ["Y", 0.8832, 0.9236, 0.9081], ["O", 0.3959, 0.1067, 0.8674], ["O", 0.5362, 0.2354, 0.9571], ["O", 0.8728, 0.2618, 0.6257], ["O", 0.6019, 0.6816, 0.8589], ["Y", 0.7119, 0.2876, 0.8117], ["O", 0.5631, 0.5322, 0.7085], ["O", 0.6235, 0.4619, 0.81], ["O", 0.2774, 0.9867, 0.9584], ["Y", 0.8002, 0.309, 0.5551], ["Hf", 0.7542, 0.2583, 0.6793], ["Y", 0.4983, 0.2442, 0.5163], ["Hf", 0.5214, 0.7317, 0.7197], ["Y", 0.1403, 0.9717, 0.7413], ["O", 0.9545, 0.9019, 0.7642], ["Hf", 0.1223, 0.5852, 0.5352], ["O", 0.4424, 0.7514, 0.9575], ["O", 0.8808, 0.1553, 0.7122], ["O", 0.2683, 0.4889, 0.5601], ["Y", 0.798, 0.9816, 0.7246], ["O", 0.1949, 0.3574, 0.6291], ["O", 0.8773, 0.6471, 0.7294], ["Hf", 0.2232, 0.0407, 0.9006], ["O", 0.3831, 0.8661, 0.4652], ["O", 0.6341, 0.8851, 0.7505], ["O", 0.4054, 0.887, 0.7112], ["O", 0.3697, 0.3754, 0.986], ["Hf", 0.7375, 0.5146, 0.7421], ["O", 0.5852, 0.3244, 0.6585], ["O", 0.1168, 0.1302, 0.9927], ["O", 0.4853, 0.4586, 0.4974], ["Hf", 0.6785, 0.7985, 0.811], ["O", 0.8549, 0.7037, 0.8231], ["O", 0.1185, 0.6007, 0.6522], ["Y", 0.4807, 0.0357, 0.7527]]}, "structure_after_r2scan": {"lattice_angstrom": [[10.88, 0.0, 0.0], [0.0, 10.88, 0.0], [0.0, 0.0, 30.524]], "sites_fractional": [["Si", 0.029, 0.0153, 0.4454], ["Si", 0.2335, 0.2218, 0.4441], ["Si", 0.9886, 0.4759, 0.4402], ["Si", 0.2868, 0.7584, 0.4499], ["Si", 0.479, 0.9804, 0.446], ["Si", 0.7779, 0.2786, 0.4463], ["Si", 0.5204, 0.5078, 0.4464], ["Si", 0.7322, 0.7091, 0.4468], ["Si", 0.1293, 0.3654, 0.3992], ["Si", 0.3735, 0.1154, 0.3993], ["Si", 0.1336, 0.8654, 0.4049], ["Si", 0.378, 0.616, 0.4021], ["Si", 0.6301, 0.3718, 0.4009], ["Si", 0.8778, 0.1226, 0.4043], ["Si", 0.6321, 0.8721, 0.4064], ["Si", 0.8741, 0.6172, 0.3992], ["Si", 0.9977, 0.2459, 0.3561], ["Si", 0.2464, 0.9938, 0.3558], ["Si", 0.0012, 0.7498, 0.3579], ["Si", 0.2495, 0.4986, 0.3565], ["Si", 0.499, 0.2475, 0.3571], ["Si", 0.7501, 0.9991, 0.3588], ["Si", 0.5033, 0.7496, 0.3584], ["Si", 0.748, 0.498, 0.3546], ["Si", 0.125, 0.125, 0.3119], ["Si", 0.375, 0.375, 0.3119], ["Si", 0.125, 0.625, 0.3119], ["Si", 0.375, 0.875, 0.3119], ["Si", 0.625, 0.125, 0.3119], ["Si", 0.875, 0.375, 0.3119], ["Si", 0.625, 0.625, 0.3119], ["Si", 0.875, 0.875, 0.3119], ["Si", 0.0, 0.0, 0.2673], ["Si", 0.25, 0.25, 0.2673], ["Si", 0.0, 0.5, 0.2673], ["Si", 0.25, 0.75, 0.2673], ["Si", 0.5, 0.0, 0.2673], ["Si", 0.75, 0.25, 0.2673], ["Si", 0.5, 0.5, 0.2673], ["Si", 0.75, 0.75, 0.2673], ["Si", 0.125, 0.375, 0.2228], ["Si", 0.375, 0.125, 0.2228], ["Si", 0.125, 0.875, 0.2228], ["Si", 0.375, 0.625, 0.2228], ["Si", 0.625, 0.375, 0.2228], ["Si", 0.875, 0.125, 0.2228], ["Si", 0.625, 0.875, 0.2228], ["Si", 0.875, 0.625, 0.2228], ["Si", 0.0, 0.25, 0.1782], ["Si", 0.25, 0.0, 0.1782], ["Si", 0.0, 0.75, 0.1782], ["Si", 0.25, 0.5, 0.1782], ["Si", 0.5, 0.25, 0.1782], ["Si", 0.75, 0.0, 0.1782], ["Si", 0.5, 0.75, 0.1782], ["Si", 0.75, 0.5, 0.1782], ["Si", 0.125, 0.125, 0.1337], ["Si", 0.375, 0.375, 0.1337], ["Si", 0.125, 0.625, 0.1337], ["Si", 0.375, 0.875, 0.1337], ["Si", 0.625, 0.125, 0.1337], ["Si", 0.875, 0.375, 0.1337], ["Si", 0.625, 0.625, 0.1337], ["Si", 0.875, 0.875, 0.1337], ["Si", 0.9987, 0.0014, 0.0908], ["Si", 0.2465, 0.2544, 0.0896], ["Si", 0.9973, 0.5049, 0.0864], ["Si", 0.248, 0.7495, 0.0885], ["Si", 0.4999, 0.0017, 0.0881], ["Si", 0.7454, 0.2565, 0.0888], ["Si", 0.4983, 0.5012, 0.09], ["Si", 0.7487, 0.7548, 0.0862], ["Si", 0.1228, 0.3769, 0.0427], ["Si", 0.3738, 0.1309, 0.046], ["Si", 0.1236, 0.8793, 0.0455], ["Si", 0.3664, 0.6145, 0.0447], ["Si", 0.6261, 0.3876, 0.0428], ["Si", 0.8761, 0.1326, 0.0478], ["Si", 0.6221, 0.8839, 0.0396], ["Si", 0.8786, 0.6351, 0.0388], ["Si", 0.0135, 0.2332, 0.0005], ["Si", 0.2239, 0.0297, 0.0044], ["Si", 0.9866, 0.7875, 0.9957], ["Si", 0.2668, 0.4721, 0.9959], ["Si", 0.479, 0.2753, 0.0032], ["Si", 0.778, 0.0018, 0.9993], ["Si", 0.5023, 0.7287, 0.0039], ["Si", 0.7286, 0.5353, 0.9957], ["Hf", 0.6043, 0.7551, 0.9193], ["Hf", 0.4742, 0.5229, 0.8482], ["O", 0.8523, 0.9152, 0.6587], ["O", 0.6492, 0.6699, 0.7629], ["O", 0.4954, 0.8761, 0.8269], ["O", 0.8002, 0.8576, 0.5679], ["O", 0.6031, 0.9285, 0.9112], ["O", 0.6361, 0.0947, 0.687], ["O", 0.508, 0.4536, 0.9051], ["O", 0.0826, 0.5681, 0.76], ["Y", 0.9631, 0.4591, 0.6372], ["Y", 0.7448, 0.2771, 0.9323], ["O", 0.652, 0.3201, 0.7407], ["Y", 0.1803, 0.673, 0.906], ["O", 0.6118, 0.1066, 0.7983], ["O", 0.8712, 0.6519, 0.6243], ["Y", 0.8325, 0.5678, 0.8791], ["O", 0.3798, 0.3637, 0.8443], ["O", 0.2706, 0.6966, 0.5919], ["O", 0.143, 0.8232, 0.6957], ["O", 0.7967, 0.7036, 0.4945], ["Hf", 0.9744, 0.7419, 0.774], ["O", 0.618, 0.7325, 0.6648], ["O", 0.8381, 0.3498, 0.8732], ["O", 0.7851, 0.4582, 0.6859], ["O", 0.4643, 0.9477, 0.613], ["O", 0.4525, 0.5189, 0.6109], ["Y", 0.4361, 0.6101, 0.5456], ["O", 0.0348, 0.0365, 0.893], ["O", 0.9465, 0.1013, 0.569], ["O", 0.982, 0.95, 0.49], ["Hf", 0.4669, 0.3562, 0.7101], ["O", 0.1577, 0.7886, 0.7793], ["O", 0.6292, 0.1984, 0.5737], ["O", 0.0329, 0.4647, 0.5667], ["O", 0.879, 0.8935, 0.9844], ["O", 0.3696, 0.693, 0.763], ["Hf", 0.0339, 0.3882, 0.7648], ["O", 0.2301, 0.8698, 0.8706], ["O", 0.0286, 0.5517, 0.8832], ["O", 0.1524, 0.2185, 0.7507], ["Y", 0.297, 0.8562, 0.6395], ["O", 0.514, 0.0613, 0.4878], ["O", 0.2991, 0.4428, 0.6989], ["O", 0.9969, 0.7257, 0.5497], ["O", 0.8574, 0.41, 0.7777], ["Y", 0.9642, 0.084, 0.6409], ["O", 0.2926, 0.2751, 0.4891], ["O", 0.6085, 0.216, 0.8776], ["Hf", 0.8098, 0.6557, 0.5573], ["O", 0.0359, 0.366, 0.6993], ["O", 0.2323, 0.235, 0.9037], ["O", 0.7115, 0.2513, 0.4928], ["Y", 0.6446, 0.8619, 0.6135], ["O", 0.0467, 0.7678, 0.9477], ["O", 0.3697, 0.2216, 0.5723], ["O", 0.2678, 0.6927, 0.4983], ["O", 0.7449, 0.9386, 0.8436], ["Y", 0.2795, 0.2176, 0.8088], ["Hf", 0.3178, 0.8192, 0.8156], ["Hf", 0.2783, 0.537, 0.6299], ["O", 0.6065, 0.6287, 0.4567], ["O", 0.063, 0.5416, 0.4796], ["Hf", 0.9806, 0.7671, 0.6567], ["O", 0.6243, 0.6449, 0.9835], ["O", 0.9533, 0.2836, 0.9549], ["O", 0.7689, 0.4759, 0.5768], ["Hf", 0.9627, 0.917, 0.553], ["O", 0.7656, 0.4805, 0.9479], ["O", 0.6254, 0.6845, 0.5749], ["Y", 0.6394, 0.5373, 0.6354], ["O", 0.3365, 0.6524, 0.8526], ["O", 0.296, 0.0061, 0.7852], ["O", 0.7874, 0.7404, 0.916], ["O", 0.3765, 0.2052, 0.6811], ["O", 0.8887, 0.3762, 0.4613], ["O", 0.1258, 0.1244, 0.4609], ["Y", 0.0544, 0.3503, 0.8919], ["Hf", 0.2166, 0.6644, 0.7239], ["O", 0.3472, 0.6764, 0.6753], ["Y", 0.491, 0.1538, 0.6221], ["Hf", 0.197, 0.2693, 0.6861], ["Y", 0.2019, 0.3069, 0.5551], ["O", 0.1038, 0.3312, 0.823], ["O", 0.142, 0.0933, 0.6733], ["Hf", 0.4234, 0.2825, 0.9031], ["O", 0.2148, 0.5217, 0.9497], ["O", 0.4204, 0.2538, 0.7619], ["Hf", 0.5669, 0.0366, 0.8575], ["O", 0.7728, 0.0734, 0.9516], ["O", 0.0604, 0.8972, 0.6126], ["Y", 0.865, 0.9312, 0.9056], ["O", 0.3897, 0.1025, 0.869], ["O", 0.5384, 0.2277, 0.957], ["O", 0.8604, 0.2678, 0.6309], ["O", 0.6052, 0.6721, 0.8602], ["Y", 0.7044, 0.284, 0.815], ["O", 0.5464, 0.5297, 0.71], ["O", 0.6179, 0.4626, 0.8101], ["O", 0.2739, 0.9798, 0.9574], ["Y", 0.8021, 0.273, 0.559], ["Hf", 0.7439, 0.2586, 0.6844], ["Y", 0.502, 0.2398, 0.5156], ["Hf", 0.5109, 0.738, 0.7173], ["Y", 0.1355, 0.9955, 0.7407], ["O", 0.9545, 0.9244, 0.7644], ["Hf", 0.1261, 0.6025, 0.5355], ["O", 0.4449, 0.7561, 0.9555], ["O", 0.8736, 0.1411, 0.7081], ["O", 0.2718, 0.4897, 0.5569], ["Y", 0.7873, 0.968, 0.7225], ["O", 0.1794, 0.3597, 0.6273], ["O", 0.9017, 0.7219, 0.7166], ["Hf", 0.2126, 0.0377, 0.9011], ["O", 0.3849, 0.8687, 0.4612], ["O", 0.618, 0.886, 0.751], ["O", 0.4085, 0.8958, 0.7036], ["O", 0.3686, 0.3638, 0.9809], ["Hf", 0.7091, 0.5024, 0.746], ["O", 0.5819, 0.3271, 0.6563], ["O", 0.1165, 0.1274, 0.9882], ["O", 0.4874, 0.4586, 0.4961], ["Hf", 0.6674, 0.7963, 0.8111], ["O", 0.846, 0.7047, 0.8188], ["O", 0.1071, 0.6082, 0.6607], ["Y", 0.4858, 0.0549, 0.7402]]}, "definitions": "The barrier for holes is the channel's valence edge less the insulator's, and that for electrons is the insulator's conduction edge less the channel's. By our own rule, the glass's valence edge passes over one filled level for every 20 anions, which in oxides usually puts it 0.2 to 0.7 eV under the highest, and with nitrogen can put it further. Its conduction edge passes over up to as many empty levels that are spread over fewer than ten atoms.", "run_times": ["r²SCAN and HSE06 on the channel's crystal in our DFT code (8 atoms): 26 s on 16 vCPUs (Intel Xeon).", "melt, quench and vibrations of the glass with PET-MAD, 6 runs (99 atoms): 831 to 927 s each on 4 vCPUs (Intel Xeon).", "r²SCAN relaxation of the glass in our DFT code, 6 runs (99 atoms): 112 to 301 s each on 16 vCPUs (AMD EPYC, Intel Xeon).", "levels of the glass in our DFT code, once with HSE06 and twice with dielectric-dependent PBE0, 6 runs (99 atoms): 342 to 863 s each on 16 vCPUs (AMD EPYC, Intel Xeon).", "melt and quench of the insulator on the channel with PET-MAD, 10 runs (214 atoms): 691 to 1,792 s each on 16 vCPUs (AMD EPYC, Intel Xeon).", "r²SCAN relaxation of the stack in our DFT code, 10 runs (214 atoms): 121 to 321 s each on 16 vCPUs (AMD EPYC, Intel Xeon)."]}